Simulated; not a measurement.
{"material": "LaAlO₃/CaSn₀.₂₅Ti₀.₇₅O₃ on LaAlO₃(001)", "family": "junctions of perovskite oxides", "design": {"substrate": "LaAlO3", "face": "001", "first": "LaAlO3", "second": "CaSn0.25Ti0.75O3"}, "junction": "LaAlO₃/CaSn₀.₂₅Ti₀.₇₅O₃ on LaAlO₃(001)", "structure": "perovskite", "substrate": "LaAlO₃", "face": "(001)", "method": {"program": "dft", "version": "0.2.0 for most permittivities and relaxations of superlattices", "settings": "PAW at 520 eV. Each layer is relaxed in r²SCAN as a strained bulk crystal. Its band edges are those of a dielectric-dependent hybrid, which is PBE0 with its share of exact exchange set once to the inverse of the layer's electronic permittivity in r²SCAN. r²SCAN adds the shifts from a finer k-mesh and from spin–orbit coupling. The potentials at the atoms of an r²SCAN superlattice line up the two layers, whose middles are held while the interfaces relax, and the barriers are the mean of its two interfaces'."}, "check_against_measurements": {"summary": "The barrier for holes was compared with five measured junctions (Schafranek et al., 2011; Treske et al., 2015; Baniecki et al., 2017; Kim et al., 2019; Hoffmann et al., 2026), which are too few for a verdict. Two of the five are photoemission values that their authors think 0.3 and 0.4 eV too small, and two more junctions were left out since laboratories disagree. Its mean error was 0.58 eV in a value, more than the measured values' mean size of 0.34 eV, and 0.43 eV in a change between two junctions, which beats predicting no change (0.73 eV) only through one of the five. Two barriers calculated as 1.1 eV were measured as 0.16 and 0.30 eV, and one calculated as −0.54 eV as 0.15 eV. HSE06, which hadn't been chosen beforehand, did better on the same five, with 0.37 eV in a value and 0.16 eV in a change. The barrier for electrons did worse than predicting no change, with a mean error of 1.2 eV on six junctions, whose values were derived from valence offsets and gaps, or from tunnelling fits that their authors call underestimates (Kim et al., 2017 and 2019; Cho et al., 2021). Alloys and the gaps are unchecked.", "properties": {"barrier for holes": {"bar": "missed, with too few cases, an error in a change of 0.43 eV, against a bar of 0.35 and 0.73 for predicting no change, and an error in a value of 0.58 eV, against a bar of 0.17", "least_change_taken_as_resolved": "0.75 eV"}}, "failed": {"barrier for electrons": "an error in a change of 0.83 eV, against a bar of 0.13 and 0.27 for predicting no change"}}, "warnings": "An alloy is one small ordered cell, the interfaces are undoped, and the atoms don't vibrate. Whether a layer could be grown, or would relax its strain, separate or take another structure, is untested. Each bulk layer keeps a centre of inversion, so a ferroelectric is calculated unpolarised. The superlattice's free planes can polarise. In five junctions with a titanate, barring their moves in the plane changed the r²SCAN line-up by up to 0.05 eV. Relaxed in the DFT code's r²SCAN, eleven alloys' lattice constants lay from 0.1% below to 0.8% above the interpolated ones, so an alloy's strains can be out by that much. Two B cations in equal amounts are in rock-salt order, whose gap may be far from a random alloy's. The layers share an AO plane at one interface and a BO₂ plane at the other, and the barriers are the mean of the two. Those planes leave no charge even where the cations' valences differ, so any electron gas is left out.", "definitions": "The barrier for electrons is the second layer's conduction edge less the first's, and that for holes is the first's valence edge less the second's. Of the four methods, the last is the result, and the only one that the check against measurements speaks of. The substrate only sets the lattice in the plane. Strain is positive under tension, against a lattice that in an alloy is interpolated linearly between calculated ones.", "barriers_from_the_first_layer_into_the_second_eV": {"r²SCAN": {"electrons": -1.553, "holes": 0.279}, "HSE06": {"electrons": -1.244, "holes": 0.216}, "dielectric-dependent hybrid": {"electrons": -1.362, "holes": 0.043}, "that hybrid with spin–orbit coupling": {"electrons": -1.366, "holes": 0.042}}, "calculated_alignment": "between straddling and staggered, as one barrier is under 0.1 eV", "layers": [{"material": "LaAlO₃", "is_an_ordered_model_of_an_alloy": false, "strains_along_the_cell_vectors_in_the_plane_percent": [0.0, 0.0], "principal_strains_in_the_plane_percent": [-0.0, -0.0], "strain_along_the_growth_percent": -0.12, "mean_bonds_A": {"Al–O": 1.902}, "mean_B_O_B_angles_degrees": {"in the plane": 171.7, "across the plane": 168.6}, "electronic_permittivity_r2scan": 4.4, "share_of_exact_exchange": 0.227, "orbitals_of_the_edges_r2scan": {"valence": {"O 2p": 0.941, "La 5d": 0.051}, "conduction": {"O 2s": 0.064, "O 2p": 0.017, "La 5d": 0.891, "La 4f": 0.027}}, "gap_eV": {"r²SCAN": 4.238, "HSE06": 5.136, "dielectric-dependent hybrid": 5.679, "that hybrid with spin–orbit coupling": 5.68}, "structure_before_relaxing_A": {"symbols": ["O", "O", "O", "O", "O", "O", "O", "O", "O", "O", "O", "O", "Al", "Al", "Al", "Al", "La", "La", "La", "La"], "cell": [[5.363, 0.0, 0.0], [0.0, 5.363, 0.0], [0.0, 0.0, 7.584]], "positions": [[1.206675, 1.474825, -0.189611], [3.888175, 1.206675, 0.189611], [1.474825, 4.156325, -0.189611], [4.156325, 3.888175, 0.189611], [0.268135, 0.0, 1.896], [2.413365, 2.6815, 1.896], [1.206675, 1.474825, 3.981611], [3.888175, 1.206675, 3.602389], [1.474825, 4.156325, 3.981611], [4.156325, 3.888175, 3.602389], [-0.268135, 0.0, 5.688], [2.949635, 2.6815, 5.688], [0.0, 0.0, 0.0], [2.6815, 2.6815, 0.0], [0.0, 0.0, 3.792], [2.6815, 2.6815, 3.792], [2.6815, 0.0, 1.896], [0.0, 2.6815, 1.896], [2.6815, 0.0, 5.688], [0.0, 2.6815, 5.688]]}, "structure_after_relaxing_A": {"symbols": ["O", "O", "O", "O", "O", "O", "O", "O", "O", "O", "O", "O", "Al", "Al", "Al", "Al", "La", "La", "La", "La"], "cell": [[5.363, 0.0, 0.0], [0.0, 5.363, 0.0], [0.0, 0.0, 7.57505]], "positions": [[1.338779, 1.342792, 7.438268], [4.020279, 1.338708, 0.136782], [1.342721, 4.024292, 7.438268], [4.024221, 4.020208, 0.136782], [0.189403, 0.000193, 1.893763], [2.492097, 2.681693, 1.893763], [1.338779, 1.342792, 3.924307], [4.020279, 1.338708, 3.650743], [1.342721, 4.024292, 3.924307], [4.024221, 4.020208, 3.650743], [5.173597, -0.000193, 5.681288], [2.870903, 2.681307, 5.681288], [0.0, -0.0, 0.0], [2.6815, 2.6815, 0.0], [0.0, -0.0, 3.787525], [2.6815, 2.6815, 3.787525], [2.685952, -0.001027, 1.893763], [-0.004452, 2.680473, 1.893763], [2.677048, 0.001027, 5.681288], [0.004452, 2.682527, 5.681288]]}}, {"material": "CaSn₀.₂₅Ti₀.₇₅O₃", "is_an_ordered_model_of_an_alloy": true, "strains_along_the_cell_vectors_in_the_plane_percent": [-1.58, -1.58], "principal_strains_in_the_plane_percent": [-1.58, -1.58], "strain_along_the_growth_percent": 1.11, "mean_bonds_A": {"Sn–O": 2.029, "Ti–O": 1.952}, "mean_B_O_B_angles_degrees": {"in the plane": 151.1, "across the plane": 154.5}, "electronic_permittivity_r2scan": 5.04, "share_of_exact_exchange": 0.199, "orbitals_of_the_edges_r2scan": {"valence": {"O 2p": 0.992}, "conduction": {"O 2p": 0.014, "Ti 3d": 0.984}}, "gap_eV": {"r²SCAN": 2.964, "HSE06": 4.107, "dielectric-dependent hybrid": 4.359, "that hybrid with spin–orbit coupling": 4.356}, "structure_before_relaxing_A": {"symbols": ["O", "O", "O", "O", "O", "O", "O", "O", "O", "O", "O", "O", "Sn", "Ti", "Ti", "Ti", "Ca", "Ca", "Ca", "Ca"], "cell": [[5.363, 0.0, 0.0], [0.0, 5.363, 0.0], [0.0, 0.0, 7.779907]], "positions": [[1.206675, 1.474825, -0.194499], [3.888175, 1.206675, 0.194499], [1.474825, 4.156325, -0.194499], [4.156325, 3.888175, 0.194499], [0.268148, 0.0, 1.944977], [2.413352, 2.6815, 1.944977], [1.206675, 1.474825, 4.084452], [3.888175, 1.206675, 3.695455], [1.474825, 4.156325, 4.084452], [4.156325, 3.888175, 3.695455], [-0.268148, 0.0, 5.83493], [2.949648, 2.6815, 5.83493], [0.0, 0.0, 0.0], [2.6815, 2.6815, 0.0], [0.0, 0.0, 3.889954], [2.6815, 2.6815, 3.889954], [2.6815, 0.0, 1.944977], [0.0, 2.6815, 1.944977], [2.6815, 0.0, 5.83493], [0.0, 2.6815, 5.83493]]}, "structure_after_relaxing_A": {"symbols": ["O", "O", "O", "O", "O", "O", "O", "O", "O", "O", "O", "O", "Sn", "Ti", "Ti", "Ti", "Ca", "Ca", "Ca", "Ca"], "cell": [[5.363, 0.0, 0.0], [0.0, 5.363, 0.0], [-0.017087, 0.00991, 7.791339]], "positions": [[1.07085, 1.668624, 7.441947], [3.692622, 1.084458, 0.344422], [1.653291, 4.288452, 7.446917], [4.275063, 3.704286, 0.349393], [0.434153, 0.116586, 2.003168], [2.261041, 2.78873, 1.960669], [1.110542, 1.568101, 4.207001], [3.792551, 1.12605, 3.589877], [1.553362, 4.246859, 4.201462], [4.235371, 3.804808, 3.584339], [4.91176, -0.106676, 5.788171], [3.084872, 2.584179, 5.830671], [0.0, 0.0, 0.0], [2.6815, 2.6815, 0.0], [-0.008544, 0.004955, 3.89567], [2.672956, 2.686455, 3.89567], [2.722787, -0.227931, 1.997444], [-0.041082, 2.474329, 2.004342], [2.623126, 0.23784, 5.793895], [0.023995, 2.89858, 5.786997]]}}], "superlattice": {"thicknesses_A": {"CaSn₀.₂₅Ti₀.₇₅O₃": 21.4, "LaAlO₃": 24.6}, "atoms_held": [1, 3, 6, 8, 11, 14, 17, 20, 23, 26, 29, 31, 34, 36, 39, 42, 45, 48, 51, 53, 56, 59, 63, 66, 70, 73, 76, 79, 82, 85, 89, 92, 95, 98, 102, 105, 108, 111, 115, 118], "structure_before_relaxing_A": {"symbols": ["O", "O", "O", "O", "O", "O", "O", "O", "O", "O", "O", "O", "O", "O", "O", "O", "O", "O", "O", "O", "O", "O", "O", "O", "O", "O", "O", "O", "O", "O", "O", "O", "O", "Sn", "Sn", "Sn", "Ti", "Ti", "Ti", "Ti", "Ti", "Ti", "Ti", "Ti", "Ca", "Ca", "Ca", "Ca", "Ca", "Ca", "Ca", "Ca", "Ca", "Ca", "Ca", "O", "O", "O", "O", "O", "O", "O", "O", "O", "O", "O", "O", "O", "O", "O", "O", "O", "O", "O", "O", "O", "O", "O", "O", "O", "O", "O", "O", "O", "O", "O", "O", "O", "O", "O", "O", "O", "O", "O", "Al", "Al", "Al", "Al", "Al", "Al", "Al", "Al", "Al", "Al", "Al", "Al", "Al", "La", "La", "La", "La", "La", "La", "La", "La", "La", "La", "La", "La", "La"], "cell": [[5.363, 0.0, 0.0], [0.0, 5.363, 0.0], [-0.046989, 0.027253, 46.045095]], "positions": [[1.040948, 1.685967, 45.695703], [1.07085, 1.668624, 7.441947], [1.053763, 1.678534, 15.233286], [3.675535, 1.094368, 8.135761], [3.658448, 1.104278, 15.9271], [1.623389, 4.305795, 45.700673], [1.653291, 4.288452, 7.446917], [1.636204, 4.298362, 15.238256], [4.257976, 3.714196, 8.140732], [4.240889, 3.724106, 15.932071], [0.434153, 0.116586, 2.003168], [0.417066, 0.126496, 9.794507], [0.399979, 0.136406, 17.585846], [2.261041, 2.78873, 1.960669], [2.243954, 2.79864, 9.752008], [2.226867, 2.80855, 17.543347], [1.110542, 1.568101, 4.207001], [1.093455, 1.578011, 11.99834], [1.076368, 1.587921, 19.789679], [3.792551, 1.12605, 3.589877], [3.775464, 1.13596, 11.381216], [3.758377, 1.14587, 19.172555], [1.553362, 4.246859, 4.201462], [1.536275, 4.256769, 11.992801], [1.519188, 4.266679, 19.78414], [4.235371, 3.804808, 3.584339], [4.218284, 3.814718, 11.375678], [4.201197, 3.824628, 19.167017], [4.91176, 5.256324, 5.788171], [4.894673, 5.266234, 13.57951], [3.084872, 2.584179, 5.830671], [3.067785, 2.594089, 13.62201], [3.050698, 2.603999, 21.413349], [0.0, 0.0, -0.0], [5.345913, 0.00991, 7.791339], [5.328826, 0.01982, 15.582678], [2.664413, 2.69141, 7.791339], [2.647326, 2.70132, 15.582678], [5.354456, 0.004955, 3.89567], [5.337369, 0.014865, 11.687009], [5.320282, 0.024775, 19.478348], [2.672956, 2.686455, 3.89567], [2.655869, 2.696365, 11.687009], [2.638782, 2.706275, 19.478348], [2.722787, 5.135069, 1.997444], [2.7057, 5.144979, 9.788783], [2.688613, 5.154889, 17.580122], [5.321918, 2.474329, 2.004342], [5.304831, 2.484239, 9.795681], [5.287744, 2.494149, 17.58702], [2.623126, 0.23784, 5.793895], [2.606039, 0.24775, 13.585234], [0.023995, 2.89858, 5.786997], [0.006908, 2.90849, 13.578336], [-0.010179, 2.9184, 21.369675], [1.29179, 1.370044, 23.183163], [1.29179, 1.370044, 30.758213], [1.29179, 1.370044, 38.333263], [3.97329, 1.365961, 23.456727], [3.97329, 1.365961, 31.031777], [3.97329, 1.36596, 38.606827], [4.020279, 1.338708, 0.136782], [1.295732, 4.051544, 23.183163], [1.295732, 4.051544, 30.758213], [1.295732, 4.051544, 38.333263], [3.977232, 4.04746, 23.456727], [3.977232, 4.04746, 31.031777], [3.977232, 4.047461, 38.606827], [4.024221, 4.020208, 0.136782], [0.142414, 0.027446, 25.213708], [0.142414, 0.027446, 32.788758], [0.142414, 0.027446, 40.363808], [2.445108, 2.708945, 25.213708], [2.445108, 2.708945, 32.788758], [2.445108, 2.708945, 40.363808], [1.29179, 1.370044, 27.244252], [1.29179, 1.370044, 34.819302], [1.29179, 1.370044, 42.394352], [3.97329, 1.36596, 26.970688], [3.97329, 1.36596, 34.545738], [3.97329, 1.365961, 42.120788], [1.295732, 4.051544, 27.244252], [1.295732, 4.051544, 34.819302], [1.295732, 4.051544, 42.394352], [3.977232, 4.047461, 26.970688], [3.977232, 4.047461, 34.545738], [3.977232, 4.047461, 42.120788], [5.126608, 0.02706, 21.426183], [5.126608, 0.02706, 29.001233], [5.126608, 0.02706, 36.576283], [5.126608, 0.02706, 44.151333], [2.823914, 2.708559, 29.001233], [2.823914, 2.708559, 36.576283], [2.823914, 2.70856, 44.151333], [5.316011, 0.027253, 23.319945], [5.316011, 0.027253, 30.894995], [5.316011, 0.027253, 38.470045], [2.634511, 2.708752, 23.319945], [2.634511, 2.708752, 30.894995], [2.634511, 2.708752, 38.470045], [2.6815, 2.6815, -0.0], [5.316011, 0.027253, 27.10747], [5.316011, 0.027253, 34.68252], [5.316011, 0.027253, 42.25757], [2.634511, 2.708752, 27.10747], [2.634511, 2.708752, 34.68252], [2.634511, 2.708752, 42.25757], [2.638963, 0.026226, 25.213708], [2.638963, 0.026226, 32.788758], [2.638963, 0.026226, 40.363808], [5.311559, 2.707726, 25.213708], [5.311559, 2.707726, 32.788758], [5.311559, 2.707726, 40.363808], [2.630059, 0.02828, 21.426183], [2.630059, 0.02828, 29.001233], [2.630059, 0.02828, 36.576283], [2.630059, 0.02828, 44.151333], [5.320463, 2.70978, 29.001233], [5.320463, 2.70978, 36.576283], [-0.042537, 2.709779, 44.151333]]}, "structure_after_relaxing_A": {"symbols": ["O", "O", "O", "O", "O", "O", "O", "O", "O", "O", "O", "O", "O", "O", "O", "O", "O", "O", "O", "O", "O", "O", "O", "O", "O", "O", "O", "O", "O", "O", "O", "O", "O", "Sn", "Sn", "Sn", "Ti", "Ti", "Ti", "Ti", "Ti", "Ti", "Ti", "Ti", "Ca", "Ca", "Ca", "Ca", "Ca", "Ca", "Ca", "Ca", "Ca", "Ca", "Ca", "O", "O", "O", "O", "O", "O", "O", "O", "O", "O", "O", "O", "O", "O", "O", "O", "O", "O", "O", "O", "O", "O", "O", "O", "O", "O", "O", "O", "O", "O", "O", "O", "O", "O", "O", "O", "O", "O", "O", "Al", "Al", "Al", "Al", "Al", "Al", "Al", "Al", "Al", "Al", "Al", "Al", "Al", "La", "La", "La", "La", "La", "La", "La", "La", "La", "La", "La", "La", "La"], "cell": [[5.363, 0.0, 0.0], [0.0, 5.363, 0.0], [-0.046989, 0.027253, 46.045095]], "positions": [[1.12067, 1.603294, 45.816658], [1.07085, 1.668624, 7.441947], [1.052588, 1.678538, 15.227086], [3.675535, 1.094368, 8.135761], [3.649465, 1.0972, 15.917276], [1.55631, 4.185417, 45.827133], [1.653291, 4.288452, 7.446917], [1.638228, 4.300286, 15.252798], [4.257976, 3.714196, 8.140732], [4.244233, 3.718916, 15.938439], [0.419875, 0.102202, 2.065989], [0.417066, 0.126496, 9.794507], [0.373483, 0.1625, 17.585289], [2.293785, 2.756192, 1.996747], [2.243954, 2.79864, 9.752008], [2.241436, 2.783627, 17.541178], [1.100223, 1.562369, 4.233699], [1.093455, 1.578011, 11.99834], [1.030766, 1.645727, 19.781067], [3.784946, 1.107037, 3.621705], [3.775464, 1.13596, 11.381216], [3.719593, 1.122961, 19.249092], [1.551211, 4.240469, 4.223272], [1.536275, 4.256769, 11.992801], [1.568547, 4.326955, 19.666888], [4.23917, 3.79387, 3.611737], [4.218284, 3.814718, 11.375678], [4.210654, 3.834747, 19.212846], [4.898409, 5.248104, 5.809476], [4.894673, 5.266234, 13.57951], [3.086324, 2.577885, 5.850722], [3.067785, 2.594089, 13.62201], [2.924685, 2.719334, 21.402554], [-0.005056, -0.03581, 0.120599], [5.345913, 0.00991, 7.791339], [5.325184, 0.020772, 15.582262], [2.664413, 2.69141, 7.791339], [2.650091, 2.695329, 15.569526], [5.338237, 0.008469, 3.95037], [5.337369, 0.014865, 11.687009], [5.319658, -0.038364, 19.484613], [2.664607, 2.689044, 3.892842], [2.655869, 2.696365, 11.687009], [2.586338, 2.647391, 19.468605], [2.713054, 5.13887, 2.022782], [2.7057, 5.144979, 9.788783], [2.676765, 5.140562, 17.573433], [5.32793, 2.489373, 2.034453], [5.304831, 2.484239, 9.795681], [5.280719, 2.490856, 17.607351], [2.616233, 0.246348, 5.806516], [2.606039, 0.24775, 13.585234], [0.016349, 2.895828, 5.803736], [0.006908, 2.90849, 13.578336], [-0.062912, 2.74401, 21.585227], [1.29749, 1.369842, 23.148571], [1.29179, 1.370044, 30.758213], [1.287306, 1.378402, 38.322785], [3.982362, 1.374104, 23.459767], [3.97329, 1.365961, 31.031777], [3.970033, 1.366602, 38.598751], [3.699498, 1.098282, 0.283941], [1.291157, 4.047328, 23.180013], [1.295732, 4.051544, 30.758213], [1.300611, 4.059537, 38.321521], [3.958132, 4.072196, 23.48964], [3.977232, 4.04746, 31.031777], [3.980871, 4.048189, 38.597945], [4.213529, 3.682686, 0.293208], [0.157273, 0.043993, 25.214368], [0.142414, 0.027446, 32.788758], [0.154398, 0.029078, 40.336551], [2.436167, 2.693775, 25.212999], [2.445108, 2.708945, 32.788758], [2.433694, 2.71359, 40.346456], [1.298277, 1.368335, 27.258826], [1.29179, 1.370044, 34.819302], [1.312655, 1.352737, 42.374302], [3.980517, 1.372607, 26.975201], [3.97329, 1.36596, 34.545738], [4.007741, 1.404183, 42.065726], [1.296465, 4.051525, 27.244031], [1.295732, 4.051544, 34.819302], [1.269415, 4.036947, 42.378204], [3.977622, 4.052643, 26.962402], [3.977232, 4.047461, 34.545738], [3.945914, 4.088862, 42.068737], [5.086227, -0.045119, 21.409507], [5.124748, 0.023552, 29.002175], [5.126608, 0.02706, 36.576283], [5.068582, 0.011672, 44.096338], [2.828273, 2.714676, 29.002112], [2.823914, 2.708559, 36.576283], [2.890244, 2.677407, 44.13892], [5.31869, 0.030265, 23.324232], [5.316011, 0.027253, 30.894995], [5.317437, 0.031155, 38.453879], [2.637137, 2.718756, 23.314758], [2.634511, 2.708752, 30.894995], [2.633587, 2.713139, 38.458792], [2.659193, 2.645442, 0.123152], [5.32007, 0.031082, 27.107167], [5.316011, 0.027253, 34.68252], [5.309335, 0.037008, 42.198807], [2.635848, 2.709677, 27.106143], [2.634511, 2.708752, 34.68252], [2.643436, 2.722301, 42.238905], [2.642515, 0.034207, 25.227126], [2.638963, 0.026226, 32.788758], [2.639171, 0.037986, 40.334913], [5.312933, 2.714031, 25.196212], [5.311559, 2.707726, 32.788758], [5.315013, 2.719177, 40.333832], [2.632136, 0.058264, 21.526443], [2.631576, 0.027928, 29.000716], [2.630059, 0.02828, 36.576283], [2.613005, 0.084667, 44.102929], [5.321593, 2.710455, 28.994389], [5.320463, 2.70978, 36.576283], [-0.05013, 2.746994, 44.094656]]}}, "run_times": ["r²SCAN relaxation of a strained layer in the DFT code, 4 runs (20 atoms): 16 to 204 s each on 16 vCPUs (AMD EPYC, Intel Xeon).", "r²SCAN bands and permittivity of a strained layer in the DFT code, 2 runs (20 atoms): 68 to 203 s each on 16 vCPUs (AMD EPYC).", "r²SCAN, HSE06, dielectric-dependent hybrid and spin–orbit levels of a strained layer in the DFT code, 2 runs (20 atoms): 105 to 147 s each on 16 vCPUs (AMD EPYC).", "r²SCAN relaxation of the superlattice (120 atoms): 304 s on 16 vCPUs (AMD EPYC)."]}